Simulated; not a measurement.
{"formula": "AuAlTe2", "space_group": "P4_2/m", "property": "spin–orbit splittings at the band edges", "method": {"name": "r²SCAN with spin–orbit coupling", "program": "dft", "known_error": "In our tests on 11 semiconductors with no atom heavier than tellurium, r²SCAN's split-off energies were typically 5% under the measured ones (in Carrier and Wei, arXiv:cond-mat/0403409), while its gaps are usually too narrow, and its spin splittings have had only one test against measurement (Sakano et al., arXiv:1205.3005)."}, "notes": ["The bands, and so the gap, were made self-consistent with spin–orbit coupling, with no atom moved.", "The crystal has an inversion, which with time reversal keeps every level twofold, so no band's spins are split.", "The remaining notes are on the crystal's structure and ground state.", "The gap in r²SCAN+rVV10 is typically 20 to 30% too narrow, by our tests."], "structure": {"cell": {"a": 6.32, "c": 6.654}, "sites": [["Au", "2c", 0, 0.5, 0], ["Al", "2e", 0, 0, 0.25], ["Te", "4j", 0.2675, 0.19, 0]], "relaxed_in": "r²SCAN+rVV10", "starting_structure": "a calculated one from the Alexandria database"}, "values": {"r²SCAN_gap_without_the_coupling_eV": 2.05, "r²SCAN_gap_with_the_coupling_eV": 1.98, "valence_top_at": "R", "conduction_bottom_at": "Γ", "valence_spin_splitting_meV": 0, "valence_spin_splitting_coefficient_α_eV_Å": 0, "conduction_spin_splitting_meV": 0, "conduction_spin_splitting_coefficient_α_eV_Å": 0}, "ground_state": {"method": "r²SCAN+rVV10", "program": "dft", "energy_above_hull_meV_per_atom": 64, "magnetic_order": "none"}, "notes_on_the_results": {"notes": ["Without the coupling, neither edge is a threefold level that lies clear of the other bands, so no split-off energy is given.", "The remaining notes are on the crystal's structure and ground state.", "Another structure of this formula, one from OQMD in space group Ibam, lies 56 meV per atom below the crystal."]}, "run_times": {"this_property": ["r²SCAN single point, 2 runs (8 atoms): 6 s (36 k-points) and 13 s (144 k-points) on 4 vCPUs (AMD EPYC).", "r²SCAN single point with band energies, 4 runs (8 atoms, 36 k-points): from 7 s (bands at 15 k-points) to 14 s (bands at 54 k-points) on 4 vCPUs (AMD EPYC), summing to 40 s.", "r²SCAN+SOC single point with band energies (8 atoms, 36 k-points, with a search for the band edges over many further k-points): 10 s on 16 vCPUs (AMD EPYC).", "Together these used 6.6 vCPU-minutes."]}}